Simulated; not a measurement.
{"defect": "Mg in place of Zn", "passivant": "H", "place": "2.4 Å into the amorphous InGaZn₄O₇ from interface 1, amorphous InGaZn₄O₇ under amorphous Al₂O₃", "stack": "amorphous Al₂O₃ on amorphous InGaZn₄O₇", "series": ["H beside an impurity on one Zn site of amorphous InGaZn₄O₇ (at Zn45) in a stack of amorphous Al₂O₃ on amorphous InGaZn₄O₇, by the impurity"], "model": "The clean cell has 273 atoms and is 11.0 × 11.0 Å in the plane. It repeats 14 Å of amorphous InGaZn₄O₇ and 11 Å of amorphous Al₂O₃, with no vacuum. The periodic stack has 14 Å of amorphous InGaZn₄O₇ and 11 Å of amorphous Al₂O₃, with two abrupt interfaces and no hydrogen. Both glasses were melted and quenched together, with walls to keep their cations from mixing, on the learned potential NEP89, and then annealed on the learned potential PET-MAD, while a restraint kept the layers from polarising along the normal. This one was chosen from 10 that r²SCAN relaxed, by their energies, gaps, built-in fields and odd coordinations. r²SCAN aged it by keeping whichever of 490 local disturbances lowered it, and relaxed its atoms and its period at a fixed area. The disorder of so small a cell leaves a built-in field of about 0.6 V/nm in the amorphous Al₂O₃, in r²SCAN. It is one model of many possible local structures.", "method": "Plane-wave PAW DFT in our DFT code, with waves that fade out about a cutoff of 510 eV and end at 561, the one k-point (¼, ¼, ¼) and 0.01 eV of Gaussian smearing. The meta-GGA r²SCAN and the screened hybrid HSE06 each relaxed all the atoms, at a fixed lattice. The learned potential PET-MAD, which knows no charge, relaxed 44 starts of the bare defect and 78 with the passivant, and proposed their forms. Rough neutral single points, and then the relaxed states' orbitals, suggested which charges could be stable with the Fermi level between about 0.0 and 2.7 eV on HSE06's scale below. No charge past ±4 was tried, nor past ±2 in a cell that differs from the clean one only by an O atom or an added H. r²SCAN relaxed the likeliest forms, and any that were built by rule, with the charge 0 or −1 when bare and +1 or 0 with the passivant. In each charge that the bare defect or the passivated one held, it also relaxed any new form among the lowest two that another learned potential found from those forms and 32 or more distortions. For the bare and the passivated defect that search had two rounds, whose starts and forms are counted together, repeats included. The second had more and other distortions, and handed up to twice as many forms to r²SCAN. HSE06 relaxed the lowest of them, and further starts. Each charge's lowest state was then solved again with a free spin and a search for lower electronic states. A charge counts only if it stays at the defect, and its periodic images are removed by this study's own solution of Komsa and Pasquarello's model for layered dielectrics. The single points are only of the charges that HSE06 holds. So small a cell can't show a shallow level. A layer's band edges are calculated apart, in the same functional on a k-mesh, and lined up by the potential at its inner atoms. They are the bulk material's, and lack a thin layer's confinement, though a monolayer's are those of the lone sheet. A crystal's have r²SCAN's shift from spin–orbit coupling, which nothing else has, and a glass's lie in the tails of its bands. No energy has vibrations or temperature.", "known_errors": "Against 10 measured activation energies of H₂'s reaction with dangling bonds and of the H's loss, with zero-point terms, HSE06 was 0.35 eV off on average (16% of their size). That missed our marks, but beat predicting no change between like cases. The others' mean misses were: HISS 0.36 eV (17%), r²SCAN 0.39 eV (18%). At the Si and Ge of a channel, its barriers counted from H₂ in the gas were on average 0.33 eV too low (21%), and its energies to free an H atom 0.48 eV too high (18%). Some of the measured barriers count from H₂ dissolved in the oxide, which could move that first error by 0.1 eV (6%) either way. Those are all in Si, SiGe, SiC or SiO₂, and no other material's, passivant's or step's energy was checked. r²SCAN's anharmonic X–H stretches were on average 2.6% from 12 measured ones, some of them on free surfaces. That failed our check, as it did no better between like cases than predicting no change. Against 10 measured levels of dangling bonds at Si and SiC under SiO₂, HSE06 was 0.58 eV off on average (28% of the gap). That failed our check, as it did no better between like cases than predicting no change. On Si its +1/0 levels were on average 0.31 eV too low (28%), and its 0/−1 levels 0.13 eV too high (12%). On SiC those of a C adatom over a second-layer C, which may not be the measured centre, were 2.01 eV too high (62%). Against 46 measured levels of main-group defects in bulk crystals, placed in the middle of such stacks' channels, HSE06 gave a value for 43, and was 0.13 eV off on average (7% of the gap). That missed our marks, but beat predicting no change between like cases. Against 24 measured levels of transition metals placed likewise, HSE06 was 0.18 eV off on average (13% of the gap). That passed our check. Against 9 measured levels in insulators, which are less surely assigned, HSE06 gave a value for 7, and was 0.54 eV off on average (8% of the insulator's calculated gap), mostly too low. That missed our marks, but beat predicting no change between like cases. Against 36 measured valence offsets at insulators, HSE06 was 0.73 eV off on average (36% of their size), mostly too low. That missed our marks, but beat predicting no change between like cases. HSE06's isotropic hyperfine couplings were a median of 22% from 9 measured ones. That missed our marks, but beat predicting no change between like cases. A 4×4 k-mesh moved r²SCAN's formation energies of seven defects by up to 0.03 eV (about 1%) in a stack on Si that is 12 Å wide, and a Si vacancy's by 0.18 eV (about 5%) in one of 11 Å. The search for forms had one round unless the method says two, and it can miss a lower one, above all in a glass. After one round, a harder search put some charge over 0.1 eV lower in r²SCAN in 18 of 70 random defects, by 0.55 eV on average (19% of those formation energies) and up to 1.3. After two, a third round did so in 8 of 50 others, by 0.47 eV on average (23% of those formation energies) and up to 1.0. A state with fewer than two unpaired electrons had our DFT code's light search for lower electronic states, and its standard one lowered none of 180 such states. In 139 defects, VASP's r²SCAN levels on the same structures differed by 0.02 eV on average (0.8% of the first layer's HSE06 gap). In 73 cases drawn at random, a wider search from another seed found a passivated form over 0.1 eV lower in r²SCAN for 21, by up to 3.44 eV (74% of its binding energy). In 69 cases, VASP's r²SCAN binding energy on the same structures differed by 0.03 eV on average (0.5%).", "notes": ["The lone interstitial: In HSE06's charge +1 it brings the new bonds In18–O88 and O88–H274.", "In HSE06 the valence band of amorphous Al₂O₃ reaches into the gap of amorphous InGaZn₄O₇, to 0.21 eV, so a level or a Fermi level under that lies in that band.", "Bare: None of the other charges that were tried gave HSE06 a deep level in that range. This cell can't show a shallow level.", "With the passivant: Other charges were tried only in r²SCAN, which gave none that HSE06 took up. This cell can't show a shallow level."], "conventions": "Edges, levels and orbitals count from each functional's own valence edge of amorphous InGaZn₄O₇, where that layer comes nearest to the bare defect, though a lone interstitial inside that layer counts from the edge at its own place. A built-in field makes that edge vary with depth, which moves any energy that changes the charge. A binding energy is what it takes to remove the passivant, and a reaction energy is negative where passivation gives energy off. An energy at an edge or at mid-gap has the Fermi level there in amorphous InGaZn₄O₇, and each defect in its lowest held charge. Atoms keep their numbers in the clean stack, added ones follow those, and z runs across the layers. Each near atom is at its periodic image nearest the defect, so a bond may cross the cell's edge. An IAO charge is an atom's charge in our DFT code's intrinsic atomic orbitals.", "band_edges_eV": {"HSE06": {"amorphous InGaZn₄O₇": {"valence": 0.0, "conduction": 2.47}, "amorphous Al₂O₃": {"valence": 0.21, "conduction": 5.65}}, "HISS": {"amorphous InGaZn₄O₇": {"valence": 0.0, "conduction": 3.4}, "amorphous Al₂O₃": {"valence": 0.13, "conduction": 6.64}}, "TASK": {"amorphous InGaZn₄O₇": {"valence": 0.0, "conduction": 2.25}, "amorphous Al₂O₃": {"valence": 0.08, "conduction": 6.2}}, "r²SCAN": {"amorphous InGaZn₄O₇": {"valence": 0.0, "conduction": 1.32}, "amorphous Al₂O₃": {"valence": 0.16, "conduction": 4.53}}}, "binding_energy_eV": {"against a free H atom": {"at the valence edge": {"HSE06": 5.17, "HISS": 5.66, "r²SCAN": 4.35}, "at mid-gap": {"HSE06": 3.94, "HISS": 3.96, "r²SCAN": 3.69}, "at the conduction edge": {"HSE06": 2.7, "HISS": 2.27, "r²SCAN": 3.03}}, "against interstitial H, as found at one place 6.9 Å into the amorphous InGaZn₄O₇": {"at the valence edge, where HSE06 gives that the charge +1": {"HSE06": -0.21, "r²SCAN": -0.16}, "at mid-gap, where HSE06 gives that the charge +1": {"HSE06": -0.21, "r²SCAN": -0.16}, "at the conduction edge, where HSE06 gives that the charge +1": {"HSE06": -0.21, "r²SCAN": -0.16}}}, "reaction_energy_at_mid-gap_eV": {"exchanging atoms with H₂ molecules": {"HSE06": -1.67, "HISS": -1.7, "r²SCAN": -1.35}}, "effect on the gap of amorphous InGaZn₄O₇": {"bare, it is neutral across the gap; with the passivant, it has the charge +1 across the gap, as a fixed charge or an ionised donor": ["HSE06", "HISS", "r²SCAN"]}, "lowest_held_charges_as_the_Fermi_level_rises_through_that_gap": {"bare": {"HSE06": ["0"], "HISS": ["0"], "TASK": ["0"], "r²SCAN": ["0"]}, "passivated": {"HSE06": ["+1"], "HISS": ["+1"], "r²SCAN": ["+1"]}}, "charge_transition_levels_eV": {"bare": "No deep level was found.", "passivated": "No deep level was found."}, "agreement_of_the_functionals": {"spread_of_the_binding_energy_at_mid-gap": "0.27 eV, or 7% of HSE06's binding energy", "all_give_the_reaction_with_the_elements_one_sign": true, "all_give_one_effect_on_the_gap": true}, "bare_at_mid-gap_in_HSE06": [{"charge": "0", "net_spin_moment_mu_B": 0, "atoms": [{"atom": "Mg274", "bonds_angstrom": {"O219": 1.96, "O142": 1.995, "O249": 2.043, "O102": 2.09, "O118": 2.172}, "iao_charge": 1.61}], "new_bonds_angstrom": {"O102–Mg274": 2.09, "O118–Mg274": 2.17, "O142–Mg274": 2.0, "O219–Mg274": 1.96, "O249–Mg274": 2.04}, "largest_move_of_a_host_atom_angstrom": {"within 5 Å": 0.05, "beyond": 0.02}, "included_correction_for_periodic_images_eV": 0.0}], "passivated_in_HSE06": [{"charge": "+1", "net_spin_moment_mu_B": 0, "atoms": [{"atom": "Mg274", "bonds_angstrom": {"O219": 1.952, "O142": 1.981, "O249": 2.049, "O102": 2.082, "O118": 2.169}, "iao_charge": 1.62}, {"atom": "H275", "bonds_angstrom": {"O122": 0.962}, "iao_charge": 0.39}, {"atom": "Zn61", "bonds_angstrom": {"O245": 1.922, "O239": 1.951, "O123": 2.047, "O228": 2.12}, "bond_angles_degrees": [95.4, 99.2, 106.1, 108.4, 121.1, 127.6], "iao_charge": 1.51, "iao_charge_in_the_clean_stack": 1.51}, {"atom": "O122", "bonds_angstrom": {"H275": 0.962, "Zn28": 1.962, "Zn23": 2.073, "In22": 2.214}, "bond_angles_degrees": [91.8, 105.6, 107.3, 108.5, 115.5, 125.4], "iao_charge": -0.97, "iao_charge_in_the_clean_stack": -1.24}, {"atom": "Zn62", "bonds_angstrom": {"O142": 1.9, "O114": 1.918, "O81": 1.954}, "bond_angles_degrees": [110.5, 116.2, 132.7], "iao_charge": 1.52, "iao_charge_in_the_clean_stack": 1.52}, {"atom": "O239", "bonds_angstrom": {"Al166": 1.802, "Al180": 1.857, "Zn61": 1.951}, "bond_angles_degrees": [110.5, 111.8, 116.3], "iao_charge": -1.04, "iao_charge_in_the_clean_stack": -1.07}], "new_bonds_angstrom": {"Zn61–O228": 2.12, "O102–Mg274": 2.08, "O118–Mg274": 2.17, "O122–H275": 0.96, "O142–Mg274": 1.98, "O219–Mg274": 1.95, "O249–Mg274": 2.05}, "broken_bonds_angstrom": {"Zn61–O122": 3.53, "Zn62–O239": 2.92}, "largest_move_of_a_host_atom_angstrom": {"within 5 Å": 1.48, "beyond": 0.2}, "included_correction_for_periodic_images_eV": 0.07, "near_atoms_angstrom": {"O219": [0.49, -0.89, -1.42], "Zn28": [-1.5, -0.82, -1.32], "Mg274": [1.96, -1.06, -0.15], "H275": [-1.96, 1.06, 0.16], "Zn62": [0.98, 1.89, 1.05], "O81": [0.1, 2.41, -0.62], "O122": [-2.25, 0.91, -0.75], "O239": [-0.9, 0.11, 2.39], "O118": [0.98, -1.72, 1.67], "O142": [2.4, 0.67, 0.7], "O123": [-2.15, -1.9, 0.24], "Al166": [0.55, -0.7, 3.08], "Zn23": [-1.35, 2.33, -1.97], "Zn61": [-2.37, -1.14, 2.13], "O114": [0.15, 2.5, 2.66], "O249": [3.4, -0.88, -1.6], "Al180": [-1.29, 1.66, 3.33], "O102": [2.52, -3.06, -0.08], "O116": [-2.84, 1.99, 2.42], "Zn38": [2.57, -2.8, 1.88], "O245": [-4.19, -0.52, 1.99], "In22": [-4.27, 1.66, -1.25], "Al185": [-2.94, 3.54, 1.52], "O197": [-3.58, 3.31, -0.08], "O228": [-2.67, -2.21, 3.93]}}], "hydrogen's_vibrations_in_r²SCAN": {"charge": "+1", "stretches_with_only_that_bond's_atoms_moving_per_cm": [{"bond": "O122–H275", "length_angstrom": 0.967, "with_H": {"harmonic": 3727, "anharmonic_fundamental": 3548}, "with_D": {"harmonic": 2713, "anharmonic_fundamental": 2618}}], "harmonic_modes_of_its_H_with_all_other_atoms_held_per_cm": [630, 848, 3622], "their_zero_point_energy_eV": {"H": 0.316, "D": 0.224}}, "higher_forms_with_the_passivant": {"charge +1": {"r²SCAN": [{"eV_higher": 0.09, "net_spin_moment_mu_B": 0, "new_bonds_angstrom": {"O81–H275": 0.99, "O102–Mg274": 2.07, "O118–Mg274": 2.18, "O142–Mg274": 2.0, "O219–Mg274": 1.96, "O249–Mg274": 2.06}}, {"eV_higher": 0.14, "net_spin_moment_mu_B": 0, "new_bonds_angstrom": {"O102–Mg274": 2.09, "O112–H275": 0.99, "O118–Mg274": 2.15, "O142–Mg274": 1.99, "O219–Mg274": 1.97, "O249–Mg274": 2.06}, "broken_bonds_angstrom": {"In13–O112": 2.97}}, {"eV_higher": 0.25, "net_spin_moment_mu_B": 0, "new_bonds_angstrom": {"O102–Mg274": 2.08, "O118–Mg274": 2.14, "O142–Mg274": 1.98, "O219–Mg274": 2.02, "O219–H275": 1.0, "O249–Mg274": 2.05}, "broken_bonds_angstrom": {"Zn64–O219": 3.06}}, {"eV_higher": 0.29, "net_spin_moment_mu_B": 0, "new_bonds_angstrom": {"O102–Mg274": 2.04, "O118–Mg274": 2.15, "O142–Mg274": 2.13, "O142–H275": 0.99, "O219–Mg274": 1.94, "O249–Mg274": 2.04}}, {"eV_higher": 0.45, "net_spin_moment_mu_B": 0, "new_bonds_angstrom": {"Zn62–O258": 2.25, "O81–H275": 1.0, "O102–Mg274": 2.08, "O118–Mg274": 2.16, "O142–Mg274": 2.0, "O219–Mg274": 1.97, "O249–Mg274": 2.08}, "broken_bonds_angstrom": {"Zn23–O81": 2.56, "Zn62–O239": 2.67}}, {"eV_higher": 0.58, "net_spin_moment_mu_B": 0, "new_bonds_angstrom": {"O102–Mg274": 2.06, "O118–Mg274": 2.11, "O142–Mg274": 1.97, "O219–Mg274": 1.94, "O249–Mg274": 2.33, "O249–H275": 0.98}}]}}, "charges_tried_and_not_held_with_the_passivant": {"r²SCAN": {"0": "an electron lay in the stack's own empty states, wholly or in part"}}, "run_times": ["r²SCAN relaxation in our DFT code, 48 runs (273 to 274 atoms): 41 to 519 s each on 16 vCPUs (AMD EPYC, Intel Xeon).", "search of the defect's forms with the learned potential PET-MAD, 6 runs (273 to 274 atoms): 122 to 766 s each on 16 vCPUs (AMD EPYC, Intel Xeon).", "r²SCAN single point with a search for lower states in our DFT code, 5 runs (273 to 274 atoms): 135 to 284 s each on 16 vCPUs (AMD EPYC, Intel Xeon).", "r²SCAN rough single points on the proposed forms in our DFT code, 16 runs (273 to 274 atoms): 37 to 285 s each on 16 vCPUs (AMD EPYC, Intel Xeon).", "relaxations with a learned potential, and not DFT, 9 runs (273 to 274 atoms): 8 to 19 s each on one shared H100.", "HSE06 relaxation in our DFT code, 4 runs (273 to 274 atoms): 309 to 611 s each on 16 vCPUs (AMD EPYC, Intel Xeon).", "HSE06 single point with a search for lower states in our DFT code (273 atoms): 607 s on 32 vCPUs (AMD EPYC).", "HSE06 relaxation in our DFT code, 3 runs (273 to 274 atoms): 16 to 26 s each on one H200.", "HSE06 single point with a search for lower states in our DFT code, 4 runs (273 to 274 atoms): 37 to 43 s each on one H200.", "HISS single point with a search for lower states in our DFT code, 2 runs (273 to 274 atoms): 52 to 55 s each on one H200.", "HISS single point with a search for lower states in our DFT code (273 atoms): 625 s on 32 vCPUs (AMD EPYC).", "TASK single point with a search for lower states in our DFT code, 2 runs (273 atoms): 135 to 375 s each on 16 vCPUs (AMD EPYC, Intel Xeon).", "r²SCAN relaxation in our DFT code (274 atoms): 17 s on one H100.", "HSE06 relaxation in our DFT code (274 atoms): 19 s on one H100.", "r²SCAN displacements of hydrogen in our DFT code (274 atoms): 430 s on 16 vCPUs (AMD EPYC).", "HSE06 relaxation in our DFT code (274 atoms): 3,290 s on 32 vCPUs (AMD EPYC)."]}